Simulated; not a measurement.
{"formula": "Ba2Ca2BiSbS", "space_group": "I4mm", "property": "surface energy and band edges", "of": {"face": "(0 0 1)", "terminations": ["Ba, with Sb at 0.85 Å beneath it as cut", "Ba, with Bi at 0.85 Å beneath it as cut"]}, "method": {"name": "r²SCAN+rVV10 on a slab", "program": "dft"}, "notes": ["The cut breaks 3.6 Ba–Bi (3.61 Å) and 3.6 Ba–Sb (3.61 Å) bonds per nm², for the two new faces together.", "The slab's two sides differ, so its energy and stress are their means, and any pair of numbers is in the order of the terminations.", "The slab is bare and stoichiometric. A learned potential (PET-OMat) chose its cut.", "The values leave out spin–orbit coupling.", "The remaining notes are on the crystal's structure and ground state.", "The ground state's two gaps alone don't show whether spin–orbit coupling has inverted the bands.", "Without spin–orbit coupling, the gap in r²SCAN+rVV10 of a compound of Pb, Bi or Po can be far wider than the real one, as it is in PbTe and Bi₂Te₃.", "With spin–orbit coupling a gap in r²SCAN+rVV10 is usually too narrow, unless the bands are inverted, so it needn't be nearer the real one than the gap without."], "caution": "Some of these results are doubtful; see the notes after them.", "values": {"mean_surface_energy_J_per_m2": null, "ionisation_energy_eV": null, "electron_affinity_eV": null}, "structure": {"cell": {"a": 5.241, "c": 18.062}, "sites": [["Ba", "2a", 0, 0, 0], ["Ba", "2a", 0, 0, 0.3472], ["Ca", "4b", 0, 0.5, 0.1715], ["Bi", "2a", 0, 0, 0.8003], ["Sb", "2a", 0, 0, 0.5471], ["S", "2a", 0, 0, 0.1733]], "relaxed_in": "r²SCAN+rVV10", "starting_structure": "a calculated one from the Open Quantum Materials Database", "slab": {"atoms": 21, "thickness_A": 27.1, "surface_cell": {"a": 5.24, "b": 5.24, "gamma": 90.0}}}, "ground_state": {"method": "r²SCAN+rVV10", "program": "dft", "energy_above_hull_meV_per_atom": 0, "magnetic_order": "none"}, "notes_on_the_results": {"notes": ["As cut, the slab has an electric field inside, from a polar cut or from charge that passes between its sides, and it wasn't relaxed. Another termination of this face needn't have one. Such a field tilts a slab's levels, and makes its energy depend on its thickness. So its figures are unreliable, and none is given as a value."], "on_the_method": {"known_error": "None applies, since it gives no value."}}, "run_times": {"this_property": ["The learned potential PET-OMat, first guess at the structure, which DFT may not use (7 atoms): 12 s on 4 vCPUs (Intel Xeon).", "The learned potential PET-OMat, screening and relaxations of candidate slabs, 4 runs (at most 128 atoms): from 30 s (1 face) to 1.7 min (13 faces) on 16 vCPUs, summing to 3.9 min.", "r²SCAN+rVV10 single point, 19 runs: from 16 s (14 atoms, 60 k-points) to 2.4 min (84 atoms, 6 k-points, cell with vacuum) on 16 vCPUs (Intel Xeon), summing to 19 min.", "r²SCAN+rVV10 single point, 6 runs: from 28 s (7 atoms, 144 k-points) to 59 s (21 atoms, 8 k-points, cell with vacuum) on 4 vCPUs (Intel Xeon), summing to 4.2 min.", "r²SCAN+rVV10 relaxation in a fixed cell, 10 runs (cell with vacuum): from 51 s (28 atoms, 9 k-points, 5 steps) to 4.6 min (84 atoms, 6 k-points, 6 steps) on 16 vCPUs (Intel Xeon), summing to 17 min.", "r²SCAN+rVV10 single point with band energies, 5 runs (cell with vacuum): from 1.8 min (28 atoms, 18 k-points, bands at 18 k-points) to 7.5 min (84 atoms, 6 k-points, bands at 12 k-points) on 16 vCPUs (Intel Xeon), summing to 16 min.", "r²SCAN+rVV10 single point with band energies, 2 runs (7 atoms, bands at 1 k-point): 12 s (75 k-points) and 14 s (72 k-points) on 4 vCPUs (Intel Xeon).", "HSE06 single point with band energies (7 atoms, 75 k-points, bands at 3 k-points): 30 s on 16 vCPUs (AMD EPYC).", "HSE06 single point, 5 runs (cell with vacuum): from 2.0 min (21 atoms, 8 k-points) to 8.6 min (56 atoms, 4 k-points) on 16 vCPUs (Intel Xeon), summing to 17 min.", "Together these used 20 vCPU-hours.", "These runs were for 6 cuts of its faces together."]}}